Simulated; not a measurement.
{"formula": "SrMnF5", "space_group": "C2/c", "property": "phonon spectrum", "method": {"name": "harmonic phonons by finite displacements in r²SCAN+U", "program": "The DFT code for the forces and phonopy 4.13 for the interpolation, with our own scripts for the force constants and sums", "known_error": "In our tests of r²SCAN on magnetic insulators, mostly with a U, the highest optical frequency at Γ, without any longitudinal shift, was typically 1% from the measured one and at worst 35% (17 crystals), and the entropy, which lacks the spins' part, up to 22% too low (4)."}, "notes": ["The force constants are from frozen waves at 6 distinct wavevectors, on a superlattice that is at least 11 Å across.", "The LO–TO splitting is from Born charges and ε∞ found by perturbation theory with PBEsol+U, on the crystal as relaxed in PBEsol+U, with a U of 3.9 eV on Mn, so the longitudinal modes and the highest frequency are less sure than the rest.", "The optical frequencies at Γ are without the shift of the longitudinal modes.", "The sums over the modes are given whether or not the crystal survives to each temperature, and leave out anharmonicity, thermal expansion and the spins' part.", "An instability between the calculated wavevectors could be missed, as could a weak one to a uniform strain.", "The Debye temperature is that of a Debye spectrum with the same mean frequency, and can lie far from the usual one, which rests on the sound waves.", "The dispersion's lines are in the reciprocal axes of the conventional cell, and run from Γ up to the wave that doubles the primitive cell. A point with * is interpolated, which is least sure for the lowest branches, and can make a real mode imaginary. At ζ = 0 the longitudinal modes have their shift for that direction.", "Wavevectors q are in the reciprocal axes of the conventional cell.", "The remaining notes are on the crystal's structure and ground state.", "In our tests on five chlorides and bromides, the gap in r²SCAN with a U was up to 1.5 eV too narrow. We have tested no fluoride, whose gap may be several eV too narrow.", "r²SCAN+U can choose the wrong magnetic order, or give one to a crystal that really has none."], "caution": "Some of these results are doubtful; see the notes after them.", "values": {"has_imaginary_modes": null, "highest_frequency_cm-1": 705, "optical_frequencies_at_gamma_cm-1": [26, 30, 45, 102, 117, 127, 127, 142, 145, 152, 163, 166, 167, 185, 191, 212, 228, 233, 235, 240, 250, 250, 265, 266, 279, 282, 288, 291, 298, 359, 386, 389, 446, 494, 495, 580, 582, 603, 630], "highest_longitudinal_frequency_at_gamma_cm-1": 705, "frequencies_at_zone_boundary_cm-1": {"q = (1/2, 1/2, 0)": [10, 55, 56, 71, 77, 79, 92, 101, 114, 131, 132, 138, 153, 159, 167, 169, 175, 193, 202, 225, 227, 229, 242, 254, 257, 258, 264, 275, 281, 287, 305, 311, 344, 374, 388, 452, 524, 543, 580, 585, 605, 664], "q = (1, 0, 0)": [29, 32, 43, 49, 68, 72, 101, 118, 128, 133, 135, 144, 144, 158, 163, 167, 175, 191, 210, 229, 232, 234, 244, 244, 250, 252, 268, 278, 289, 297, 299, 305, 362, 386, 446, 446, 495, 498, 580, 595, 626, 629], "q = (0, 0, 1/2)": [37, 37, 64, 64, 66, 66, 98, 98, 106, 106, 133, 133, 157, 157, 178, 178, 205, 205, 209, 209, 230, 230, 256, 256, 260, 260, 275, 275, 286, 286, 322, 322, 362, 362, 444, 444, 495, 495, 582, 582, 632, 632], "q = (1/2, 1/2, 1/2)": [47, 64, 69, 69, 74, 87, 94, 101, 106, 109, 140, 141, 145, 146, 166, 170, 196, 196, 204, 206, 226, 227, 253, 257, 258, 264, 280, 282, 285, 288, 298, 305, 323, 333, 435, 440, 538, 541, 580, 584, 629, 632], "q = (1, 0, 1/2)": [57, 57, 64, 64, 79, 79, 111, 111, 116, 116, 129, 129, 150, 150, 163, 163, 201, 201, 206, 206, 230, 230, 247, 247, 258, 258, 286, 286, 293, 293, 324, 324, 342, 342, 449, 449, 497, 497, 584, 584, 635, 635]}, "dispersion_cm-1": {"(ζ, 0, 0)": {"ζ = 0": [0, 0, 0, 26, 30, 45, 102, 117, 127, 127, 142, 145, 152, 163, 167, 175, 191, 211, 221, 228, 233, 235, 240, 250, 250, 265, 266, 279, 283, 288, 291, 298, 359, 386, 389, 446, 494, 495, 580, 582, 630, 705], "ζ = 1/2*": [25, 25, 34, 48, 52, 68, 101, 112, 119, 131, 138, 139, 158, 168, 170, 178, 178, 192, 211, 227, 233, 235, 241, 251, 252, 255, 278, 281, 284, 289, 289, 304, 362, 387, 412, 457, 495, 498, 577, 589, 610, 682], "ζ = 1": [29, 32, 43, 49, 68, 72, 101, 118, 128, 133, 135, 144, 144, 158, 163, 167, 175, 191, 210, 229, 232, 234, 244, 244, 250, 252, 268, 278, 289, 297, 299, 305, 362, 386, 446, 446, 495, 498, 580, 595, 626, 629]}, "(0, ζ, 0)": {"ζ = 0": [0, 0, 0, 26, 30, 45, 102, 117, 127, 128, 142, 145, 152, 166, 167, 185, 186, 191, 212, 228, 235, 237, 250, 250, 261, 265, 266, 279, 282, 288, 295, 298, 362, 386, 389, 446, 495, 580, 582, 585, 603, 632], "ζ = 1/2*": [30, 54, 59, 66, 74, 78, 93, 103, 117, 128, 139, 142, 145, 155, 163, 168, 179, 192, 202, 226, 228, 229, 242, 252, 254, 256, 259, 263, 288, 297, 302, 313, 343, 387, 388, 441, 523, 569, 574, 598, 616, 624], "ζ = 1": [29, 32, 43, 49, 68, 72, 101, 118, 128, 133, 135, 144, 144, 158, 163, 167, 175, 191, 210, 229, 232, 234, 244, 244, 250, 252, 268, 278, 289, 297, 299, 305, 362, 386, 446, 446, 495, 498, 580, 595, 626, 629]}, "(0, 0, ζ)": {"ζ = 0": [0, 0, 0, 26, 30, 45, 103, 123, 127, 127, 142, 145, 152, 163, 167, 169, 187, 191, 212, 228, 233, 235, 240, 250, 264, 265, 266, 282, 288, 291, 298, 332, 359, 389, 432, 446, 494, 496, 580, 582, 630, 633], "ζ = 1/4*": [30, 34, 37, 42, 47, 58, 94, 113, 117, 123, 134, 143, 148, 165, 168, 180, 191, 195, 217, 219, 223, 238, 249, 252, 262, 263, 269, 280, 287, 288, 307, 330, 358, 377, 438, 446, 495, 496, 581, 582, 630, 633], "ζ = 1/2": [37, 37, 64, 64, 66, 66, 98, 98, 106, 106, 133, 133, 157, 157, 178, 178, 205, 205, 209, 209, 230, 230, 256, 256, 260, 260, 275, 275, 286, 286, 322, 322, 362, 362, 444, 444, 495, 495, 582, 582, 632, 632]}}, "density_of_states": {"bin_width_cm-1": 40, "percent_of_modes": [2, 10, 10, 11, 9, 10, 13, 11, 4, 2, 2, 2, 2, 2, 5, 3, 1, 0]}, "mean_frequency_cm-1": 256, "mean_frequency_by_element_cm-1": {"Sr": 144, "Mn": 310, "F": 268}, "debye_temperature_of_the_mean_frequency_K": 492, "widest_gap_cm-1": 30, "branch_groups": [{"branches": 36, "range_cm-1": [0, 464], "kinetic_energy_percent": {"F": 71, "Sr": 17, "Mn": 12}}, {"branches": 6, "range_cm-1": [494, 705], "kinetic_energy_percent": {"F": 74, "Mn": 26}}], "zero_point_energy_meV_per_atom": 47.7, "vibrational_free_energy_meV_per_atom": {"50 K": 47, "100 K": 44, "200 K": 29, "298 K": 5, "600 K": -108, "1000 K": -316}, "vibrational_entropy_J_per_K_mol_atoms": {"50 K": 3.2, "100 K": 8.9, "200 K": 19.4, "298 K": 27.4, "600 K": 43.4, "1000 K": 55.8}, "isochoric_heat_capacity_J_per_K_mol_atoms": {"50 K": 5.3, "100 K": 11.7, "200 K": 18.5, "298 K": 21.4, "600 K": 23.9, "1000 K": 24.6}, "isochoric_specific_heat_at_298_K_J_per_g_K": 0.63, "mean_on_site_force_constant_N_per_m": {"Sr": 129, "Mn": 419, "F": 111}, "rms_displacement_along_one_axis_at_298_K_Å": null, "rms_displacement_along_one_axis_at_0_K_Å": null, "rms_displacement_by_axis_at_298_K_Å": null}, "structure": {"cell": {"a": 9.361, "b": 6.555, "c": 8.163, "beta": 115.99}, "sites": [["Sr", "4e", 0, 0.4528, 0.25], ["Mn", "4a", 0, 0, 0], ["F", "4e", 0, 0.075, 0.25], ["F", "8f", 0.008, 0.2889, 0.9729], ["F", "8f", 0.2166, 0.0124, 0.6103]], "relaxed_in": "r²SCAN+U (U = 1.7 eV on Mn)", "starting_structure": "a calculated one, made by putting other elements into a structure from the Materials Project or the Crystallography Open Database and relaxing it with the learned potential PET-OMat"}, "ground_state": {"method": "r²SCAN+U", "program": "dft", "energy_above_hull_meV_per_atom": 0, "magnetic_order": "antiferromagnetic"}, "notes_on_the_results": {"notes": ["The mode of 10 cm⁻¹ at q = (1/2, 1/2, 0) is within the calculation's noise of zero, and so might be imaginary.", "The zone's boundary is listed only where a wave doubles the cell. The softest mode there has 100% of its kinetic energy on F. F moves furthest.", "A mode at Γ or on the zone's boundary is too soft, beside the calculation's noise, to be sure of its frequency or that it's real, so the displacements are unsettled and may be far off, and the sums at 50 to 200 K are less sure than the rest.", "The forces are those of its calculated antiferromagnetic order at 0 K."]}, "run_times": {"this_property": ["r²SCAN+U single point, 108 runs (spin-polarised): from 17 s (14 atoms, 128 k-points) to 69 s (28 atoms, 64 k-points) on 16 vCPUs, summing to 77 min.", "PBEsol+U single point, 4 runs (14 atoms, spin-polarised): from 10 s (30 k-points, light settings) to 17 s (48 k-points) on 4 vCPUs (AMD EPYC), summing to 53 s.", "PBEsol+U single point (14 atoms, 189 k-points, spin-polarised): 17 s on 16 vCPUs (AMD EPYC).", "PBEsol+U search for the lowest filling of the orbitals, 2 runs (14 atoms, 15 k-points, spin-polarised, light settings): 7 s each on 4 vCPUs (AMD EPYC).", "PBEsol+U relaxation (14 atoms, 48 k-points, spin-polarised, 6 steps): 12 s on 16 vCPUs (AMD EPYC).", "PBEsol+U single point with band energies, 2 runs (14 atoms, 189 k-points, spin-polarised): 20 s (bands at 96 k-points) and 32 s (bands at 178 k-points) on 16 vCPUs (AMD EPYC).", "PBEsol+U DFPT permittivity and Born charges with their ground state (14 atoms, 75 k-points, further k-points of its own for the field's response, spin-polarised): 44 s on 16 vCPUs (AMD EPYC).", "phonopy, phonon spectrum and thermal properties from given force constants (14 atoms): 6 s on 4 vCPUs (AMD EPYC).", "phonopy, phonon density of states from given force constants (14 atoms): 3 s on 4 vCPUs (AMD EPYC).", "phonopy, phonon dispersion from given force constants (14 atoms): 2 s on 4 vCPUs (AMD EPYC).", "Together these used 21 vCPU-hours."]}}